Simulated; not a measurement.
{"material": "amorphous Ge₄₃Te₅₇", "family": "infrared chalcogenide glasses", "design": {"base": "Ge", "second": "Te", "second_percent": 57, "third": null, "third_percent": 0, "fourth": null, "fourth_percent": 0}, "nominal_atomic_percent": {"Ge": 43.0, "Te": 57.0}, "method": "A learned potential (a NEP) cooled 6 melts of about 100 atoms (starting temperature 1200 K) at 0.7 to 6.3 K/ps, under 0.3 GPa, and another, PET-MAD, annealed them. r²SCAN+rVV10 then relaxed each glass's atoms and volume at 0 K. The melts were cooled under a load, which was chosen to bring six trial glasses near their measured densities. So fast a quench leaves more disorder than a real glass has, and the composition may really crystallise or unmix. VASP then calculated the cells in r²SCAN+rVV10 at one k-point, without spin. A cell counts as relaxed if no force is over 0.15 eV/Å. A learned potential proposes how the ions follow a strain or a field, and directions in which it slides are pinned. That can leave one cell's modulus a fifth too high. The moduli are Voigt's averages, an upper bound. Neighbours are counted within 0.4 Å of the sum of their covalent radii but not across four-membered rings, and their means are over the atoms. The mean bond length averages each kind of bond's median. The formation energy is from the elements' crystals and molecules, whose runs had their own cutoff and k-meshes, with no correction. The electrons' responses are plain r²SCAN's. The spectrum is of independent electrons on a finer mesh, with the empty bands raised by HSE06's shift. Tauc's line is fitted where α is 100,000 to 400,000 per cm. The index is at 1550 nm, from that spectrum alone. The index leaves out the defects' absorption, below the Tauc gap or under 0.25 eV in r²SCAN. A nearly gapless cell's index can be a fifth from the others'.", "check_against_measurements": {"summary": "Against measurements on chalcogenide films and glasses, this method's mean error, and its root-mean-square error in a change, were: density 3% low and 4% (32 cases, and 1 with no value); Young's modulus 14% low and 20% (32 cases); index 7% high and 11% (18 cases); dielectric constant κ 4% high and 24% (8 cases, and 2 with no value); Tauc gap 22% low and 29% (27 cases). Over amorphous materials of all sorts, they were 1% high and 2% for 50 bond lengths, and 1% high and 13% for 53 coordination numbers. Between like materials the Tauc gap did no better than predicting no change. There were too few cases to judge dielectric constant κ. No formation energy or thermal conductivity was compared.", "properties": {"density": {"bar": "met", "least_change_taken_as_resolved": "10%"}, "Young's modulus": {"bar": "missed, with an error in a change of 20%, against a bar of 13% and 44% for predicting no change", "least_change_taken_as_resolved": "22%"}, "refractive index": {"bar": "missed, with an error in a change of 11%, against a bar of 3.5% and 22% for predicting no change", "least_change_taken_as_resolved": "13%"}, "mean bond length": {"bar": "missed, with an error in a change of 2.7% among films, against a bar of 2% and 22% for predicting no change", "least_change_taken_as_resolved": "4%"}, "mean coordination number": {"bar": "missed, with an error in a change of 13% (15% among films), against a bar of 10% and 69% for predicting no change", "least_change_taken_as_resolved": "17%"}}, "failed": {"Tauc gap, between like materials": "an error in a change of 29%, against a bar of 9% and 24% for predicting no change"}}, "remarks": ["Tauc's line is fitted to the cells' mean r²SCAN spectrum of independent electrons, raised by that much, where α is 100,000 to 400,000 cm⁻¹."], "density_g_per_cm3": {"mean": 5.48, "standard_error": 0.021, "cells": 4}, "youngs_modulus_gpa": {"mean": 26.729, "standard_error": 0.894, "cells": 4}, "refractive_index": {"mean": 4.724, "standard_error": 0.039, "cells": 3}, "tauc_gap_ev": {"mean": 0.378, "standard_error": 0.101, "cells": 3}, "mean_coordination": {"mean": 2.89, "standard_error": 0.029, "cells": 4}, "mean_bond_length_angstrom": {"mean": 2.71, "standard_error": 0.006, "cells": 4}, "formation_energy_ev_per_atom": {"mean": 0.061, "standard_error": 0.003, "cells": 4}, "reuss_lower_bound_on_youngs_modulus_gpa": 24.925, "neighbours": {"Ge": {"Ge": {"number": 0.535, "median_distance_angstrom": 2.561}, "Te": {"number": 2.971, "median_distance_angstrom": 2.716}}, "Te": {"Ge": {"number": 2.241, "median_distance_angstrom": 2.716}, "Te": {"number": 0.184, "median_distance_angstrom": 2.886}}}, "spectrum": {"note": "Near and below the gap it includes the defect states that so fast a quench leaves.", "photon_energy_ev": [0.4, 0.9, 1.4, 1.9, 2.4, 2.9, 3.4], "epsilon_2": [7.615, 9.588, 13.108, 14.575, 15.292, 16.096, 16.011]}, "notes_on_the_results": {"remarks": ["3 of the 6 melts showed Bragg peaks at first, and ended amorphous only when cooled again, faster.", "2 of the 6 melts ended with crystallites or stacked layers, and are left out.", "Cell 1 gave no response to a field. Its gap in r²SCAN is under 0.25 eV, which is too narrow for a finite field.", "Cell 4 gave no response to a field. Its ε∞ was very uneven or far too large, as a level in the gap can make it, and is left out.", "HSE06's highest filled and lowest empty levels at Γ, which may be a defect's, lie 0.50, 0.72, 0.59 eV apart in the cells. It puts the six levels on each side of the gap 0.27 eV further apart, on average, than r²SCAN does.", "The cells' own indices are 4.695, 4.725, 4.793, and those cells' mean density is 5.471 g/cm³.", "These cells' mean spectrum absorbs at the index's wavelength (α is about 80,000 cm⁻¹), so that figure is the real part."]}, "run_times": ["melt and quench on a learned NEP in LAMMPS, and an anneal on PET-MAD-S 1.6, 6 runs (100 atoms): 816 to 1,167 s each on 4 vCPUs (Intel Xeon).", "r²SCAN+rVV10 relaxation in VASP, 4 runs (100 atoms): 527 to 2,730 s each on 16 vCPUs (AMD EPYC, Intel Xeon).", "r²SCAN response to a field in VASP, with no result: 60 s on 16 vCPUs (Intel Xeon).", "r²SCAN+rVV10 elastic constants in VASP, 4 runs (100 atoms): 691 to 1,778 s each on 16 vCPUs (AMD EPYC, Intel Xeon).", "HSE06 levels in VASP, 3 runs (100 atoms): 201 to 229 s each on 16 vCPUs (AMD EPYC, Intel Xeon).", "r²SCAN optical spectrum in VASP, 3 runs (100 atoms): 415 to 904 s each on 16 vCPUs (AMD EPYC).", "r²SCAN response to a field in VASP, 2 runs (100 atoms): 3,128 to 3,292 s each on 16 vCPUs (AMD EPYC).", "r²SCAN+rVV10 force constants in VASP, 2 runs (100 atoms): 483 to 620 s each on 16 vCPUs (AMD EPYC)."]}